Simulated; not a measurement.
{"formula": "TaW5", "space_group": "Cmmm", "property": "electric field gradients and quadrupole couplings", "method": {"name": "r²SCAN", "program": "dft", "known_error": "In our tests on 74 crystals, 83 quadrupole couplings of various elements lay typically 10% from the measured ones, and within 25% four times in five, though small ones can be far off."}, "notes": ["The gradients are for atoms at rest. Vzz is the tensor's principal value of largest size. A coupling is the size of eQVzz/h, for the isotope's tabulated quadrupole moment Q (Stone, IAEA, INDC(NDS)-0833, 2021). A site's number counts its element's sites in the structure's order.", "Spin–orbit coupling is left out, which can move the gradients at and beside Ta and W. In our tests it moved some heavy elements' by next to nothing, and Bi's in Bi₂Se₃ by over half.", "We haven't compared a gradient at W1, W2 and W3 with measurement, so the known error doesn't cover it."], "caution": "Some of these results are doubtful; see the notes after them.", "structure": {"cell": {"a": 4.506, "b": 9.568, "c": 4.505}, "sites": [["Ta", "2a", 0, 0, 0], ["W", "2c", 0.5, 0, 0.5], ["W", "4i", 0, 0.3313, 0], ["W", "4j", 0, 0.168, 0.5]], "relaxed_in": "r²SCAN", "starting_structure": "a calculated one from the Alexandria database"}, "values": {"sites": {"Ta": {"Vzz_1e21_V_per_m2": -1.2, "asymmetry": 0.31, "Vzz_axis": "along b", "isotope": "181Ta", "quadrupole_coupling_size_MHz": 92.1, "highest_NQR_line_MHz": 19.5}, "W1": {"Vzz_1e21_V_per_m2": 4.98, "asymmetry": 0.09}, "W2": {"Vzz_1e21_V_per_m2": 3.04, "asymmetry": 0.11}, "W3": {"Vzz_1e21_V_per_m2": 2.63, "asymmetry": 0.89}}}, "ground_state": {"method": "r²SCAN", "program": "dft", "energy_above_hull_meV_per_atom": 0, "magnetic_order": "none"}, "notes_on_the_results": {"notes": ["At Ta, a coarser mesh of k-points changes the gradient by 12%.", "By Löwdin's projections, Ta's d orbitals hold 4.12 electrons, and dxy + dx²−y² − (dxz + dyz)/2 − dz² is 0.00, with z along the axis of Vzz. These counts move charge from anions to cations, so they compare only between sites with like neighbours, and to about 0.03 electron. A positive imbalance makes Vzz more positive, but uneven p orbitals, which aren't counted, often outweigh it.", "At W1, W2 and W3, a coarser mesh of k-points may change the gradient by up to a quarter, or by 0.04 × 10²¹ V/m² where it is small.", "Where the asymmetry is near 1, Vzz's sign and axis say little."]}, "run_times": {"this_property": ["r²SCAN single point with electric field gradients (6 atoms, 3,888 k-points): 13 s on 16 vCPUs (AMD EPYC).", "r²SCAN single point with electric field gradients (6 atoms, 1,890 k-points): 24 s on 4 vCPUs (AMD EPYC).", "r²SCAN single point (6 atoms, 972 k-points): 16 s on 4 vCPUs (AMD EPYC).", "Together these used 6.1 vCPU-minutes."]}}